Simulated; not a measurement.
{"formula": "Cd3ZnO4", "space_group": "Pmn2_1", "property": "point defect", "of": {"defect": "Mn on Zn's site"}, "method": {"name": "r²SCAN supercell at one k-point, searched from several starting structures in PBEsol, relaxed in VASP, given its energies by single points in our DFT code, corrected for its size, and set against HSE06's band edges", "program": "VASP 6.6.1 for the supercells' structures, with our DFT code for their energies, our DFT code for the band edges and the permittivity, and pydefect 0.10.1 for the correction", "known_error": "Twenty-nine levels of Ti to Cu, nearly all in tetrahedral semiconductors, were 0.2 eV from measured ones on average, but both in gaps of over 3.5 eV were 0.8 too high; formation energies were 0.5 eV off for Schottky and Frenkel pairs, nearly all in halides, and a like calculation of neutral oxygen vacancies was 0.8 eV off. All those tests but the oxygen vacancies' had VASP's energies for the supercells, and not our DFT code's. The cells weren't relaxed again in our DFT code, which would usually change the energies only slightly. A capture's relaxation and emission peak are more sensitive to that."}, "notes": ["Charges from +3 to +1 were calculated, in a supercell of 64 atoms whose images lie 10.9 Å apart. There, at one mean-value k-point, away from Γ, VASP relaxed 16 defect structures with PBEsol, and then, with r²SCAN, the best at each charge that the defect held. A relaxation stops, often at its first step in the second functional, once it is predicted to gain under 4 meV more in the first or 8 meV in the second, and that gain is counted. One that runs out of steps may have up to 50 meV left. The size correction (after Kumagai and Oba) uses a static permittivity of 10.8 to 11.8 by axis, from our DFT code's perturbation theory with r²SCAN. That functional gives this crystal a direct gap of only 0.27 eV, so the permittivity is a rough one, from a coarse k-mesh that avoids the points of high symmetry.", "Where Mn has a partly filled d or f shell, its levels are less sure, since r²SCAN misplaces such a shell.", "The remaining notes are on the crystal's structure and ground state.", "The gap of an oxide of Zn, Cd, In or tetravalent Sn in r²SCAN is often half the real one."], "caution": "Some of these results are doubtful; see the notes after them.", "values": {"host_band_gap_eV": 1.3, "stable_charges": [3, 2, 1, 0], "further_charges_may_be_stable": true, "transition_levels": [{"charges": "+3/+2", "above_valence_band_eV": 0.62, "below_conduction_band_eV": 0.68}, {"charges": "+2/+1", "above_valence_band_eV": 1.07, "below_conduction_band_eV": 0.23}, {"charges": "+1/0", "above_valence_band_eV": null, "below_conduction_band_eV": null}], "formation_energy_with_fermi_level_at_valence_band_top_eV": {"+3": -3.03, "+2": -2.42, "+1": -1.34, "0": null}, "formation_energy_with_fermi_level_in_mid_gap_eV": -1.11, "growth_for_these_energies": {"favours_the_defect": "most", "chemical_potentials_from_elements_at_0_K_eV": {"Mn": -1.57, "Zn": -0.76}, "in_equilibrium_with": ["the phases into which the crystal would decompose, in its place", "elemental Cd", "solid CdO from the Materials Project", "solid ZnO from the Materials Project", "solid ZnMn₂O₄ from the Materials Project"]}, "unpaired_electrons": {"+3": 2, "+2": 3, "+1": 4}, "capture_of_a_carrier": {"charge_before": 3, "captures": "electron", "zero_phonon_line_eV": 0.68, "relaxation_energy_eV": null, "mean_phonon_energy_meV": null, "huang_rhys_factor": null, "classical_barrier_to_nonradiative_capture_eV": null, "emission_peak_if_radiative_eV": null, "emission_width_at_300_K_eV": null}}, "structure": {"cell": {"a": 7.052, "b": 6.117, "c": 5.57}, "sites": [["Cd", "2a", 0, 0.1581, 0], ["Cd", "4b", 0.2477, 0.3307, 0.498], ["Zn", "2a", 0, 0.8292, 0.4963], ["O", "2a", 0, 0.1361, 0.6028], ["O", "2a", 0, 0.8259, 0.1433], ["O", "4b", 0.233, 0.6771, 0.6003]], "relaxed_in": "r²SCAN", "starting_structure": "a calculated one from the Alexandria database"}, "ground_state": {"method": "r²SCAN", "program": "our DFT code", "energy_above_hull_meV_per_atom": 62, "magnetic_order": "none"}, "notes_on_the_results": {"notes": ["Aligned by the mean electrostatic potential, HSE06's valence-band top lies 0.73 eV below r²SCAN's, and its conduction-band bottom 0.31 eV above r²SCAN's, whose gap is 0.26 eV with the supercell's settings. Unless it is said below, a deep level stays put while those edges move, so its depth changes by that edge's shift.", "The formation energies and levels are from single points in our DFT code with r²SCAN, at the same k-point, on the structures that VASP relaxed: the perfect cell's and the defect's at charges of +3, +2 and +1. The elements' energies are our DFT code's too, as the chemical potentials are. The structures, the spins, the orbitals that decide which states count, the band masses and the relaxation that follows a capture are VASP's. So are r²SCAN's own gap and band edges above.", "The level (+1/0) isn't given: a further electron may well be held like the one before it, but this method can't show how deeply. It isn't known whether the defect can turn negative.", "At a charge of +3, with two unpaired electrons and 92% of the atoms' spin on one Mn, it has 4 O at 1.72 Å, where Zn had 4 O at 1.97 Å. At a charge of +2, with three unpaired electrons and 93% of the atoms' spin on one Mn, it has 4 O at 1.76 to 1.81 Å, where Zn had 4 O at 1.97 Å. At a charge of +1, with four unpaired electrons and 93% of the atoms' spin on one Mn, it has 4 O at 1.81 to 1.93 Å, where Zn had 4 O at 1.97 Å.", "These energies put the crystal 62 meV per atom above its competing phases of other formulas, so it is taken as level with them, which narrows the chemical potentials' range or fixes them.", "At a charge of +3 the defect can capture an electron from the conduction-band bottom, which frees 0.68 eV. The energy that the atoms then give to phonons is uncertain, since before they move the captured carrier may lie partly in a band, so it isn't given, and nor is what follows from it. Any error in HSE06's gap passes into these energies. Transitions within Mn's own d or f shells weren't calculated.", "These numbers aren't settled, and are only for information. With the Fermi level at the valence-band top, the formation energy came out at −0.05 eV or less at a charge of 0. A bound isn't a run's energy, but that of the next charge with a weakly bound carrier added.", "O₂ is taken as no richer than at 1000 K and 1 bar, and all else is at 0 K. No growth is in equilibrium with so unstable a crystal. Its own atoms' chemical potentials are on average 0.06 eV higher than those that are used, and one element's may be many times that, which would shift the formation energies, but not the levels. When neutral it costs about nothing, so it mixes freely with the host.", "The size correction reaches 1.8 eV, so the energy at a charge of +3 is less sure. The level (+3/+2) lies inside r²SCAN's own valence band, and would leave the gap if it moved with that edge to HSE06's. Only the nearest neighbours are listed, so longer bonds may be left out."]}, "run_times": {"this_property": ["Our DFT code, r²SCAN single point (16 atoms, 48 k-points): 9 s on 4 vCPUs (AMD EPYC 9R45).", "Our DFT code, HSE06 single point (16 atoms, 64 k-points): 3.6 min on 16 vCPUs (AMD EPYC 7R43).", "Our DFT code, r²SCAN single point with band energies (16 atoms, 72 k-points, bands at 4 k-points): 23 s on 4 vCPUs (Intel Xeon 6975P-C).", "Our DFT code, r²SCAN DFPT permittivity and Born charges with their ground state (16 atoms, 36 k-points): 8.4 min on 4 vCPUs (AMD EPYC 9R45).", "Our DFT code, r²SCAN DFPT Γ-point phonons with their ground state (16 atoms, 36 k-points): 23 min on 16 vCPUs (AMD EPYC).", "pydefect, finite-size charge corrections, 21 runs: 1 to 3 s each on 4 vCPUs (AMD EPYC), summing to 45 s.", "Our DFT code, r²SCAN single point, 4 runs (64 atoms, 1 k-point): from 52 s to 68 s (both of those: spin-polarised, charged cell) on 4 vCPUs (Intel Xeon), summing to 4.0 min.", "Its runs, timed or not, include those on the perfect crystal, and any on an element, but not those behind its hull of competing phases."]}}